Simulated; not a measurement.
{"formula": "Hf2TiAgN", "space_group": "P4/mmm", "property": "magnetic ground state among collinear orders", "method": {"name": "r²SCAN", "program": "dft", "known_error": "On metals with no moment on V to Ni or in an f shell in our tests, it told rightly whether a magnet has a net moment or is an antiferromagnet in 4 of 7, gave moments to 7 of 18 that have no magnetic order, and made weak magnets' moments several times too large. Its competing phases and elements may have used any of our builds. Put on one zero, their energies agreed within 0.13 meV per atom in nine of ten, but about one magnetic run in fifty ended in another state."}, "notes": ["The moments are spins alone, and a site's is that within a sphere whose radius is about 0.4 of its atom's shortest bond.", "The values with spin–orbit coupling rest on a further run, with no atom moved and the spins started along c. All the others leave it out.", "r²SCAN can give a metal moments that are too large, or that the real one lacks, and can choose the wrong order."], "caution": "Some of these results are doubtful; see the notes after them.", "structure": {"cell": {"a": 4.427, "c": 4.109}, "sites": [["Hf", "2e", 0, 0.5, 0.5], ["Ti", "1a", 0, 0, 0], ["Ag", "1c", 0.5, 0.5, 0], ["N", "1b", 0, 0, 0.5]], "relaxed_in": "r²SCAN", "starting_structure": "a calculated one from the Alexandria database"}, "values": {"magnetic_order": "antiferromagnetic", "kind_of_order_is_decided_in_this_method": true, "net_moment_μB_per_formula_unit": 0.0, "site_moments_μB": {"Ti": [0.42, -0.42]}, "with_spin_orbit": {"sizes_of_spin_moments_μB": {"Ti": 0.41}}, "without_it_on_the_same_k_points": {"sizes_of_spin_moments_μB": {"Ti": 0.41}}, "list_of_orders": [{"order": "the ground state's order (spins opposed in none of the Ti–Ti pairs at 4.11 Å and half at 4.43 Å)", "energy_meV_per_magnetic_atom": -13.4}, {"order": "spins opposed in none of the Ti–Ti pairs at 4.11 Å and all at 4.43 Å", "energy_meV_per_magnetic_atom": -5.3}, {"order": "parallel spins", "energy_meV_per_magnetic_atom": 0}, {"order": "spins opposed in all of the Ti–Ti pairs at 4.11 Å and all at 4.43 Å (0.5 μB on Ti)", "energy_meV_per_magnetic_atom": 2.2}]}, "ground_state": {"method": "r²SCAN", "program": "dft", "energy_above_hull_meV_per_atom": 75}, "notes_on_the_results": {"notes": ["By their coarse meshes of k-points, the list's energies can be several meV off.", "Spins are parallel out to 4.11 Å, and opposed in half of the Ti–Ti pairs at 4.43 Å and in half at 6.04 Å. The spins form alternating (100) layers, 4.4 Å apart. The pairs that N bridges at over 140° are Ti–N–Ti at 4.11 Å (180°), all parallel.", "This is the lowest state found from seven collinear starts. The list's distances and energies, per Ti, are from rougher runs with fewer k-points, on the structure relaxed from parallel spins. With the full k-points, and relaxed only where that promised a gain, this state lies 15.8 meV per Ti below parallel spins. Relaxing this order promised next to no gain, so its structure is the one to which the parallel start relaxed. The list leaves out further states, from +27 up."]}}